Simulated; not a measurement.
{"material": "amorphous Si₀.₈In₀.₂O₁.₉ on 4H-SiC", "family": "amorphous insulators on GaN and silicon carbide", "design": {"channel": "4H-SiC", "host": "Si", "guest": "In", "share": 0.2, "nitrogen": 0}, "what": "band alignment of amorphous Si₀.₈In₀.₂O₁.₉ on 4H-SiC(0001)", "method": "The line-up is the mean of 10 stacks in r²SCAN, and the insulator's edges are the median of 6 vibrating cells in dielectric-dependent PBE0. All were quenched with the learned potential PET-MAD. The channel's edges are HSE06's, with spin–orbit coupling. The code is our DFT code, but for the channel's lattice and spin–orbit shift and the permittivity, which are VASP's. The interfaces are abrupt, with no interlayer. A stack has a gap if r²SCAN gives it over 0.3 eV at its one k-point. The others are averaged in, and the barriers are unsound if they are the majority. The optical permittivity is from r²SCAN in VASP.", "check_against_measurements": {"summary": "Barriers for holes were compared with 18 photoemission values from three groups, mostly of simple oxides on GaN. A change of insulator within one group's values was 0.63 eV off, against 1.03 eV for predicting no change, but among the metal oxides alone it was hardly better than predicting no change. Barriers for electrons failed the same check (1.6 eV off, no better than no change), and oxynitrides, the interface's own dipole and the other properties are unchecked.", "properties": {"barrier for holes": {"bar": "missed, with an error in a change of 0.63 eV, where 0.5 was allowed and predicting no change gives 1.03", "least_change_taken_as_resolved": "0.65 eV"}}, "failed": {"barrier for electrons": "an error in a change of 1.63 eV, against a bar of 0.50 and 1.60 for predicting no change"}}, "known_limit": "Against 12 measured cases on GaN and SiC, ten of this method's conduction edges were within about 0.8 eV, as often high as low. MgO's was about 3 eV too low, and that of an oxide of Al and Ti 1.5 eV too high. So a change in the barrier for electrons between insulators was no better than predicting none.", "caveats": ["By our own rule, a cell is partly crystallised if its cations' strongest Bragg peak is over half a perfect crystal's. Glassy ones have 0.15 to 0.4 of it, and some lie between.", "The hybrid's gaps of these glasses can miss those of real films by about 2 eV either way. Silica's is 9.9 eV against a measured 8.9 (Afanas'ev and Stesmans, 2000), and MgO's barriers on GaN are 2.3 eV for holes and 0.1 for electrons, against a measured 1.2 and 2.8 (Supardan and colleagues, 2019)."], "against_photoemission": "This very pair wasn't compared. In the check's SiO₂ on 4H-SiC, the insulator's conduction edge over the channel's valence edge is 0.13 eV above one group's measured value, and the barrier for holes is 0.88 eV above one group's measured value. This design may miss by another amount.", "percent_of_stacks_with_a_gap": 60.0, "channel_gap_ev": 3.137, "values": {"electron_barrier_ev": 0.949, "hole_barrier_ev": 3.006, "insulator_gap_ev": 7.092, "density_g_cm3": 2.867, "optical_permittivity": 2.352}, "standard_errors_of_sampling": {"electron_barrier_ev": 0.146, "hole_barrier_ev": 0.169, "insulator_gap_ev": 0.119, "density_g_cm3": 0.043, "optical_permittivity": 0.02}, "partly_crystallised_but_counted_with_the_rest": {"stacks": "0 of 10", "cells_of_the_glass": "0 of 6"}, "definitions": "The barrier for holes is the channel's valence edge less the insulator's, and that for electrons is the insulator's conduction edge less the channel's. By our own rule, the glass's valence edge passes over one filled level for every 20 anions, which in oxides usually puts it 0.2 to 0.7 eV under the highest, and with nitrogen can put it further. Its conduction edge passes over up to as many empty levels that are spread over fewer than ten atoms.", "run_times": ["r²SCAN and HSE06 on the channel's crystal in our DFT code (8 atoms): 8 s on 16 vCPUs (Intel Xeon).", "melt, quench and vibrations of the glass with PET-MAD, 6 runs (116 atoms): 4,463 to 4,695 s each on 4 vCPUs (AMD EPYC).", "r²SCAN relaxation of the glass in our DFT code, 6 runs (116 atoms): 132 to 743 s each on 16 vCPUs (AMD EPYC, Intel Xeon).", "levels of the glass in our DFT code, once with HSE06 and twice with dielectric-dependent PBE0, 6 runs (116 atoms): 223 to 407 s each on 16 vCPUs (AMD EPYC).", "melt and quench of the insulator on the channel with PET-MAD, 10 runs (296 atoms): 887 to 1,722 s each on 16 vCPUs (AMD EPYC, Intel Xeon).", "r²SCAN relaxation of the stack in our DFT code, 10 runs (392 atoms): 212 to 530 s each on 16 vCPUs (AMD EPYC, Intel Xeon)."]}